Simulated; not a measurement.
{"step": "CH2CC* → CHCC* + H*", "face": "Ti₅Si₃(0001)", "about": "Part of a network of reactions for the thermal atomic layer deposition of Ti5Si3 on itself. The slab was cut from the crystal at rev-vdW-DF2's lattice (a = 7.444, c = 5.105 Å), and is 7.7 Å thick, with its lowest 53% of atoms held and Si and Ti outermost. In rev-vdW-DF2 it had the lowest surface energy of 13 endings of 3 low-index faces that aren't polar, each in its smallest cell, at chemical potentials midway between those of the film's equilibria with its two neighbouring solids. It's a magnet in rev-vdW-DF2, with up to 0.3 μB on an atom, and the learned potentials that proposed its structures take no spin. In rev-vdW-DF2's tests of this slab with Cl, CO and an adatom, a finer k-mesh than the energies' moved an energy of adsorption by up to 0.005 eV (0.2%), and more held layers by 0.08 eV (3.8%), where the percentages are of those energies' mean size. The moments lie in the slab's held underside, and the calculated crystal has none. They vary by a few μB a cell with the method and the k-mesh, at little cost in energy. r²SCAN+rVV10 would make the clean slab a stronger magnet, and 10 meV an atom lower than without spin, but that state isn't used.", "method": "Plane-wave PAW DFT in our DFT code. rev-vdW-DF2 made the structures and vibrations, from starts that learned potentials proposed, and r²SCAN+rVV10, optB88-vdW and RPBE are single points on those structures. optB88-vdW is close kin to rev-vdW-DF2, so their agreement shows little, and RPBE has no dispersion, so it binds large fragments too weakly. A star marks what is adsorbed. Each fragment is alone in its cell on a clean face, where a film that grows is crowded and rough. Energies are electronic, with no zero-point energy unless they say so. The slab is Ti54Si36, with its lowest 48 atoms held, in a cell of 1.44 nm² by 25 Å, with a dipole correction. Its k-mesh is 2×2 shifted for structures and 3×3 shifted for energies, which are extrapolated from a Gaussian smearing of 0.2 eV. Each energy had a search for lower electronic states. rev-vdW-DF2's also tested for a magnet, and the other methods have spin only where it found one. Wavenumbers are with the slab held still, so by the reduced mass the stretch of a bond to one of its atoms is too low, by up to about half where that atom is much the lighter. Reactants and products are each at their lowest found, and apart, from runs that aren't among those timed here. Atoms count as bonded within 1.22 times the sum of their covalent radii plus 0.1 Å, and hollows of different stacking aren't told apart.", "search": "The learned potential PET-MAD began 18 scans and 40 guesses with the bonds half made, and refined the lowest, which it also tried at 24 other places. Another learned potential climbed from 32 copies of the lowest tops. DFT tried 3 of the lowest paths, and a lower one may exist. Moves between sites and conformers are taken to be faster than the step. One calculator jumped between all these structures, which is the likely cause of any warning on its trajectory's energy.", "known_errors": ["Against 15 barriers of small molecules on Ru, Rh, Ir and NiAl, derived from measurements (three are those of functionals that match molecular beams, one of them RPBE), the mean absolute error was 0.41 eV (46% of the mean size) in rev-vdW-DF2, 0.50 (55%) in r²SCAN+rVV10, 0.35 (39%) in optB88-vdW and 0.16 (18%) in RPBE. On average rev-vdW-DF2 put the 7 from the gas 0.56 eV (77%) too low, the 5 splittings on the surface 0.29 eV (31%) too low and the 3 recombinations 0.28 eV (22%) too high. In rev-vdW-DF2, 29 differences between them of over 0.2 eV (0.87 on average) were 58% off, and 86% had the right sign. So rev-vdW-DF2 missed our pass mark (0.2 eV and 25%, with differences under 50% off and 85% right in sign). RPBE met it. Trends between faces are barely tested. No measured case had a halogen, a precursor or a large ligand, or was on Mo or a silicide.", "A random 162 steps were searched again on PET-MAD alone, about three times as hard and from another seed. In rev-vdW-DF2 its top was over 0.1 eV lower (about 14% of a typical barrier) in 24, and that much higher in 11. Only 10 of the lower ones were converged saddles that lead to the products, and those were at most 0.5 eV lower.", "As a test of the program alone, VASP made r²SCAN+rVV10 single points on the same structures for 1099 steps of smaller fragments without spin. Its barriers differed from our DFT code's by a mean 0.004 eV (0.6% of their mean size), and by at most 0.03."], "outcome": "The top is a saddle that was converged on DFT's forces, with a negative curvature along its mode. DFT relaxations from its two sides gave the structures before and after it. Those could stop at 0.05 eV/Å, so either may be a shelf and no true minimum.", "top_above_the_reactants_eV": {"rev-vdW-DF2": 0.92, "r²SCAN+rVV10": 0.99, "optB88-vdW": 0.97, "RPBE": 1.09, "range": "0.17 eV, 17% of their mean size (0.07 eV without RPBE)"}, "reaction_energy_eV": {"rev-vdW-DF2": -1.16, "r²SCAN+rVV10": -1.26, "optB88-vdW": -1.12, "RPBE": -0.96, "range": "0.30 eV, 27% of their mean size (0.14 eV without RPBE)", "signs": "agree"}, "rates": {"about": "By transition-state theory, at kT/h over the highest in free energy of the top and the two sides, with no tunnelling, diffusion or count of equivalent paths. Where two fragments meet, a constant is per site, and is to be multiplied by both coverages. The adsorbate's atoms vibrate harmonically on a rigid slab, with imaginary modes and those under 50 cm⁻¹ raised to that, which understates the entropy of what is loosely bound.", "°C": [200, 300, 400], "forward": {"rev-vdW-DF2_zero_point_change_to_the_top_eV": -0.16, "rev-vdW-DF2_prefactor_over_the_top_at_300_°C_per_s": "3.9e+12", "log10_rate_constant_per_s": {"rev-vdW-DF2": [4.5, 5.9, 7.0], "r²SCAN+rVV10": [3.7, 5.3, 6.4], "optB88-vdW": [3.9, 5.5, 6.6], "RPBE": [2.7, 4.5, 5.7], "range": [1.8, 1.4, 1.3], "range_without_RPBE": [0.8, 0.6, 0.6]}}, "backward": {"rev-vdW-DF2_zero_point_change_to_the_top_eV": -0.06, "rev-vdW-DF2_prefactor_over_the_top_at_300_°C_per_s": "1.5e+13", "log10_rate_constant_per_s": {"rev-vdW-DF2": [-8.5, -4.7, -1.9], "r²SCAN+rVV10": [-10.2, -6.1, -3.2], "optB88-vdW": [-8.6, -4.7, -2.0], "RPBE": [-8.2, -4.4, -1.7], "range": [2.0, 1.7, 1.5], "range_without_RPBE": [1.7, 1.4, 1.3]}}}, "in_rev-vdW-DF2": {"apart": {"CH2CC*": "C to 3 Ti; C to 1 Si and 2 Ti; C to 1 Ti", "CHCC*": "C to 1 Si and 2 Ti (×2); C to 3 Ti", "H*": "H to 3 Ti"}, "along_the_path": {"before": {"eV_against_the_top_on_the_structures_mesh": -0.85, "parting_C3–H4_Å": 1.12, "bonded": "C to 1 Si and 2 Ti; C to 3 Ti; C to 2 Ti"}, "top": {"eV_against_the_top_on_the_structures_mesh": 0.0, "parting_C3–H4_Å": 1.71, "bonded": "C to 1 Si and 2 Ti (×2); C to 3 Ti; H to 1 Ti"}, "after": {"eV_against_the_top_on_the_structures_mesh": -0.53, "parting_C3–H4_Å": 2.77, "bonded": "C to 1 Si and 2 Ti (×2); C to 3 Ti; H to 1 Si and 1 Ti"}}, "at_the_top": {"bonds_to_the_slab_Å": {"C1–Si(s)": [1.84], "C1–Ti(s)": [2.08, 2.11], "C2–Ti(s)": [2.2, 2.21, 2.23], "C3–Si(s)": [2.06], "C3–Ti(s)": [2.11, 2.51], "H4–Ti(s)": [1.77]}, "own_bonds_Å": {"C1–C2": 1.37, "C2–C3": 1.44, "C3–H5": 1.09}, "bader_charge_e": -2.62, "bader_charges_e": {"C1": -1.22, "C2": -0.59, "C3": -0.69, "H4": -0.22, "H5": 0.09}, "work_function_eV": {"clean": 4.54, "with_it": 4.51}, "d_band_centre_of_the_bonded_atoms_when_clean_eV": 0.95, "moment_of_the_cell_μB": {"clean": 2.07, "with_it": 1.52}, "largest_move_of_a_slab_atom_Å": 0.21, "wavenumbers_cm-1": "919i 287 316 338 446 481 491 562 596 824 984 1017 1395 1526 3035", "structure_Å": "C1 0.00 0.00 1.08; C2 0.07 -1.37 1.06; C3 1.09 -2.33 1.38; H4 0.32 -3.85 1.53; H5 1.56 -2.32 2.37; Ti(s) -1.56 -0.57 -0.18; Ti(s) 1.66 -0.42 -0.14; Si(s) -0.05 1.54 0.07; Ti(s) -0.10 -3.28 -0.09; Si(s) 2.46 -2.87 -0.05"}}, "doubts": ["Some of these results are doubtful; see the notes after them."], "notes_on_the_results": {"doubts": ["CH2CC* has no spin in r²SCAN+rVV10, which would make the slab a stronger magnet. Its energy includes rev-vdW-DF2's change with spin less the clean slab's, of 0.00 eV.", "CH2CC* had the program's warning on its electronic state: unconfirmed state.", "CHCC* has no spin in r²SCAN+rVV10, which would make the slab a stronger magnet. Its energy includes rev-vdW-DF2's change with spin less the clean slab's, of -0.01 eV.", "CHCC* had the program's warning on its electronic state: unconfirmed state.", "H* has no spin in r²SCAN+rVV10, which would make the slab a stronger magnet. Its energy includes rev-vdW-DF2's change with spin less the clean slab's, of -0.03 eV.", "H* had the program's warning on its electronic state: changed order, unconfirmed state.", "The top has no spin in r²SCAN+rVV10, which would make the slab a stronger magnet. Its energy includes rev-vdW-DF2's change with spin less the clean slab's, of 0.00 eV.", "The top had the program's warning on its electronic state: unconfirmed state."]}, "run_times": ["a search for a fragment's poses with the learned potential PET-MAD (95 atoms): 710 s on 16 vCPUs (AMD EPYC).", "a search for a step's saddles with the learned potential PET-MAD (95 atoms): 757 s on 16 vCPUs (AMD EPYC).", "rev-vdW-DF2 search for a saddle and its ends in our DFT code, with the learned potential PET-MAD choosing the steps, 2 runs (95 atoms): 1,666 to 2,821 s each on 16 vCPUs (AMD EPYC).", "rev-vdW-DF2 relaxation of a slab in our DFT code (90 atoms): 360 s on 16 vCPUs (AMD EPYC).", "rev-vdW-DF2 single point on a slab in our DFT code, with a search for lower electronic states, 5 runs (90 to 95 atoms): 38 to 9,352 s each on 16 vCPUs (AMD EPYC, Intel Xeon).", "r²SCAN+rVV10 single point on a slab in our DFT code, with a search for lower electronic states, 2 runs (90 to 95 atoms): 334 to 413 s each on 16 vCPUs (AMD EPYC, Intel Xeon).", "optB88-vdW single point on a slab in our DFT code, with a search for lower electronic states, 2 runs (90 to 95 atoms): 889 to 1,180 s each on 16 vCPUs (AMD EPYC).", "RPBE single point on a slab in our DFT code, with a search for lower electronic states, 2 runs (90 to 95 atoms): 1,175 to 2,470 s each on 16 vCPUs (AMD EPYC, Intel Xeon).", "searches for saddles and their ends with a learned potential, and not DFT (95 atoms): 22 s on one shared H100.", "rev-vdW-DF2 force constants of an adsorbate by finite differences in our DFT code (95 atoms): 1,356 s on 16 vCPUs (AMD EPYC)."]}